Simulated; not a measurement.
{"formula": "RbAgBe2F6", "space_group": "C2/c", "property": "electric field gradients and quadrupole couplings", "method": {"name": "r²SCAN", "program": "dft", "known_error": "In our tests on 74 crystals, 83 quadrupole couplings of various elements lay typically 10% from the measured ones, and within 25% four times in five, though small ones can be far off."}, "notes": ["The gradients are for atoms at rest. Vzz is the tensor's principal value of largest size. A coupling is the size of eQVzz/h, for the isotope's tabulated quadrupole moment Q (Stone, IAEA, INDC(NDS)-0833, 2021). A site's number counts its element's sites in the structure's order.", "The remaining notes are on the crystal's structure and ground state.", "r²SCAN puts Cu's and Ag's filled d levels too high, so such a compound's gap is typically 1 to 2 eV too narrow, and can close."], "structure": {"cell": {"a": 10.26, "b": 10.534, "c": 5.03, "beta": 94.84}, "sites": [["Rb", "4e", 0, 0.1857, 0.25], ["Ag", "4e", 0, 0.6033, 0.25], ["Be", "8f", 0.2188, 0.0818, 0.7812], ["F", "8f", 0.1329, 0.4134, 0.1953], ["F", "8f", 0.148, 0.2076, 0.7588], ["F", "8f", 0.17, 0.0034, 0.0268]], "relaxed_in": "r²SCAN", "starting_structure": "a calculated one from the Alexandria database"}, "values": {"sites": {"Rb": {"Vzz_1e21_V_per_m2": 0.42, "asymmetry": 0.19, "Vzz_axis": "at 63° to its shortest bond (to F)", "isotope": "87Rb", "quadrupole_coupling_size_MHz": 1.34, "highest_NQR_line_MHz": 0.675}, "Ag": {"Vzz_1e21_V_per_m2": 6.82, "asymmetry": 0.15}, "Be": {"Vzz_1e21_V_per_m2": -0.39, "asymmetry": 0.63, "isotope": "9Be", "quadrupole_coupling_size_MHz": 0.493, "highest_NQR_line_MHz": 0.262}, "F1": {"Vzz_1e21_V_per_m2": 5.36, "asymmetry": 0.2}, "F2": {"Vzz_1e21_V_per_m2": 7.67, "asymmetry": 0.09}, "F3": {"Vzz_1e21_V_per_m2": 9.06, "asymmetry": 0.18}}}, "ground_state": {"method": "r²SCAN", "program": "dft", "energy_above_hull_meV_per_atom": 13, "magnetic_order": "none"}, "run_times": {"this_property": ["r²SCAN single point with electric field gradients (20 atoms, 144 k-points): 7 s on 16 vCPUs (Intel Xeon)."]}}